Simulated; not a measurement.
{"formula": "V(PO4)F", "space_group": "C2/c", "property": "infrared spectrum", "method": {"name": "r²SCAN+U (U = 1 eV on V), from the harmonic vibrations at Γ and the Born charges, with those charges from Berry phases, and with the electronic permittivity in HSE06", "program": "dft", "known_error": "In our tests of r²SCAN on 200 measured infrared and Raman lines of 41 crystals, half of the frequencies were within 1.6% and nine in ten within 7%, soft ones worst, but no intensity was compared with a measurement; none of those tests was on a magnet."}, "notes": ["In our tests HSE06's electronic permittivity was 5% below the measured one in MnO, and 7 to 25% below PBEsol+U's in four oxides.", "By symmetry, the optical modes are 8Ag + 10Bg, seen in Raman spectra alone; and 10Au + 11Bu, seen in infrared spectra alone.", "The lines are at their harmonic, transverse frequencies. Stability away from Γ wasn't calculated. Intensities are areas, averaged over directions and for a mole of the formula as it's written. A relative one has the largest as 100, and is null where symmetry forbids the line. Brackets give the direction of the field that is absorbed. Only the main shares of the kinetic energy are given. A line with no motion named may still stretch bonds.", "The remaining notes are on the crystal's structure and ground state.", "r²SCAN+U can choose the wrong magnetic order, or give one to a crystal that really has none.", "A U can give moments to a compound with one d electron that really has none, as it does the metal SrVO₃, and VO₂, whose ions really pair."], "caution": "The crystal's structure or ground state is in some doubt; see the notes after the results.", "values": {"infrared_active_lines": 21, "strongest_line_cm-1": 905, "its_intensity_km_per_mol": 3106, "total_intensity_km_per_mol": 11747, "highest_polar_longitudinal_frequency_cm-1": 1200, "lines": [{"frequency_cm-1": 100, "symmetry": "Bg", "relative_intensity": null, "raman_active": true, "kinetic_energy": "O 73%, F 15%"}, {"frequency_cm-1": 131, "symmetry": "Bg", "relative_intensity": null, "raman_active": true, "kinetic_energy": "O 61%, F 22%, P 17%", "motion": "shifts PO₄ groups"}, {"frequency_cm-1": 154, "symmetry": "Bu (⊥ b)", "relative_intensity": 0, "raman_active": false, "kinetic_energy": "V 51%, O 45%"}, {"frequency_cm-1": 181, "symmetry": "Au (∥ b)", "relative_intensity": 0, "raman_active": false, "kinetic_energy": "O 77%", "motion": "turns PO₄ groups"}, {"frequency_cm-1": 184, "symmetry": "Ag", "relative_intensity": null, "raman_active": true, "kinetic_energy": "O 97%", "motion": "turns PO₄ groups"}, {"frequency_cm-1": 198, "symmetry": "Bg", "relative_intensity": null, "raman_active": true, "kinetic_energy": "O 64%, F 22%"}, {"frequency_cm-1": 220, "symmetry": "Bu (⊥ b)", "relative_intensity": 2, "raman_active": false, "kinetic_energy": "F 57%, O 34%"}, {"frequency_cm-1": 242, "symmetry": "Au (∥ b)", "relative_intensity": 3, "raman_active": false, "kinetic_energy": "F 41%, O 32%, V 22%"}, {"frequency_cm-1": 244, "symmetry": "Bu (⊥ b)", "relative_intensity": 5, "raman_active": false, "kinetic_energy": "V 43%, O 42%"}, {"frequency_cm-1": 272, "symmetry": "Ag", "relative_intensity": null, "raman_active": true, "kinetic_energy": "F 92%"}, {"frequency_cm-1": 283, "symmetry": "Bu (⊥ b)", "relative_intensity": 26, "raman_active": false, "kinetic_energy": "O 43%, V 31%, F 23%"}, {"frequency_cm-1": 294, "symmetry": "Au (∥ b)", "relative_intensity": 13, "raman_active": false, "kinetic_energy": "V 62%, O 26%"}, {"frequency_cm-1": 298, "symmetry": "Ag", "relative_intensity": null, "raman_active": true, "kinetic_energy": "O 67%, P 28%", "motion": "shifts PO₄ groups"}, {"frequency_cm-1": 304, "symmetry": "Bu (⊥ b)", "relative_intensity": 25, "raman_active": false, "kinetic_energy": "V 48%, O 44%"}, {"frequency_cm-1": 322, "symmetry": "Bg", "relative_intensity": null, "raman_active": true, "kinetic_energy": "O 57%, F 41%"}, {"frequency_cm-1": 342, "symmetry": "Bu (⊥ b)", "relative_intensity": 50, "raman_active": false, "kinetic_energy": "O 78%"}, {"frequency_cm-1": 368, "symmetry": "Au (∥ b)", "relative_intensity": 5, "raman_active": false, "kinetic_energy": "O 77%, V 21%", "motion": "bends PO₄ groups"}, {"frequency_cm-1": 404, "symmetry": "Ag", "relative_intensity": null, "raman_active": true, "kinetic_energy": "O 95%", "motion": "bends PO₄ groups"}, {"frequency_cm-1": 417, "symmetry": "Bg", "relative_intensity": null, "raman_active": true, "kinetic_energy": "O 80%, F 16%"}, {"frequency_cm-1": 427, "symmetry": "Au (∥ b)", "relative_intensity": 3, "raman_active": false, "kinetic_energy": "V 43%, O 29%, F 24%"}, {"frequency_cm-1": 444, "symmetry": "Au (∥ b)", "relative_intensity": 6, "raman_active": false, "kinetic_energy": "V 53%, O 42%"}, {"frequency_cm-1": 444, "symmetry": "Bu (⊥ b)", "relative_intensity": 16, "raman_active": false, "kinetic_energy": "F 80%", "motion": "stretches V–F"}, {"frequency_cm-1": 445, "symmetry": "Ag", "relative_intensity": null, "raman_active": true, "kinetic_energy": "O 98%", "motion": "bends PO₄ groups"}, {"frequency_cm-1": 498, "symmetry": "Au (∥ b)", "relative_intensity": 12, "raman_active": false, "kinetic_energy": "O 59%, V 36%", "motion": "bends PO₄ groups"}, {"frequency_cm-1": 521, "symmetry": "Bg", "relative_intensity": null, "raman_active": true, "kinetic_energy": "F 77%", "motion": "stretches V–F"}, {"frequency_cm-1": 548, "symmetry": "Bg", "relative_intensity": null, "raman_active": true, "kinetic_energy": "O 53%, P 44%", "motion": "bends PO₄ groups"}, {"frequency_cm-1": 597, "symmetry": "Bu (⊥ b)", "relative_intensity": 8, "raman_active": false, "kinetic_energy": "O 45%, P 31%, V 24%", "motion": "stretches V–O"}, {"frequency_cm-1": 600, "symmetry": "Ag", "relative_intensity": null, "raman_active": true, "kinetic_energy": "O 74%, P 26%", "motion": "bends PO₄ groups"}, {"frequency_cm-1": 612, "symmetry": "Bg", "relative_intensity": null, "raman_active": true, "kinetic_energy": "O 67%, P 31%", "motion": "bends PO₄ groups"}, {"frequency_cm-1": 616, "symmetry": "Bu (⊥ b)", "relative_intensity": 2, "raman_active": false, "kinetic_energy": "O 62%, P 23%, V 15%", "motion": "bends PO₄ groups"}, {"frequency_cm-1": 641, "symmetry": "Au (∥ b)", "relative_intensity": 0, "raman_active": false, "kinetic_energy": "O 66%, P 19%, V 15%", "motion": "bends PO₄ groups"}, {"frequency_cm-1": 905, "symmetry": "Bu (⊥ b)", "relative_intensity": 100, "raman_active": false, "kinetic_energy": "O 59%, P 38%", "motion": "stretches P–O antisymmetrically"}, {"frequency_cm-1": 950, "symmetry": "Au (∥ b)", "relative_intensity": 55, "raman_active": false, "kinetic_energy": "O 59%, P 40%", "motion": "stretches P–O antisymmetrically"}, {"frequency_cm-1": 974, "symmetry": "Bg", "relative_intensity": null, "raman_active": true, "kinetic_energy": "O 67%, P 33%", "motion": "stretches P–O antisymmetrically"}, {"frequency_cm-1": 978, "symmetry": "Ag", "relative_intensity": null, "raman_active": true, "kinetic_energy": "O 63%, P 37%", "motion": "stretches P–O antisymmetrically"}, {"frequency_cm-1": 1029, "symmetry": "Bu (⊥ b)", "relative_intensity": 38, "raman_active": false, "kinetic_energy": "O 61%, P 39%", "motion": "stretches P–O antisymmetrically"}, {"frequency_cm-1": 1050, "symmetry": "Au (∥ b)", "relative_intensity": 9, "raman_active": false, "kinetic_energy": "O 94%", "motion": "stretches P–O symmetrically"}, {"frequency_cm-1": 1064, "symmetry": "Ag", "relative_intensity": null, "raman_active": true, "kinetic_energy": "O 100%", "motion": "stretches P–O symmetrically"}, {"frequency_cm-1": 1152, "symmetry": "Bg", "relative_intensity": null, "raman_active": true, "kinetic_energy": "O 64%, P 35%", "motion": "stretches P–O antisymmetrically"}]}, "structure": {"cell": {"a": 7.175, "b": 7.159, "c": 7.151, "beta": 118.05}, "sites": [["V", "4c", 0.25, 0.25, 0], ["P", "4e", 0, 0.1225, 0.25], ["O", "8f", 0.1044, 0.2525, 0.1537], ["O", "8f", 0.1705, 0.0069, 0.426], ["F", "4e", 0, 0.6663, 0.25]], "relaxed_in": "r²SCAN+U (U = 1 eV on V)", "starting_structure": "a calculated one from the Materials Project"}, "ground_state": {"method": "r²SCAN+U", "program": "dft", "energy_above_hull_meV_per_atom": 0, "magnetic_order": "ferromagnetic", "kind_of_order_is_decided_in_this_method": false}, "notes_on_the_results": {"notes": ["The Born charges, as means over directions and each element's atoms, are 5.60 for V, 5.36 for P, −2.40 for O and −1.37 for F.", "The remaining notes are on the crystal's structure and ground state.", "The magnetic order is undecided, since the lowest states are too close to rank with confidence.", "The gap depends on the order: in r²SCAN+U and on the same k-points, another state, with opposed spins and no net moment, has a gap that is 0.11 eV wider."]}, "run_times": {"this_property": ["r²SCAN+U finite-difference Γ-point phonons with their ground state (14 atoms, 144 k-points, spin-polarised): 9.2 min on 16 vCPUs (AMD EPYC).", "r²SCAN+U single point with Berry-phase polarisation, 24 runs (14 atoms, 384 k-points, spin-polarised): 50 s to 2.1 min each on 16 vCPUs (AMD EPYC), summing to 38 min.", "HSE06 single point (14 atoms, 54 k-points, spin-polarised): 2.3 min on 16 vCPUs (AMD EPYC).", "HSE06 DFPT permittivity and Born charges with their ground state (14 atoms, 54 k-points, spin-polarised): 7.5 min on 32 vCPUs (AMD EPYC).", "Together these used 17 vCPU-hours."]}}